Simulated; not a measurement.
{"formula": "Y4Ni2InSn4", "space_group": "C2/m", "property": "orbital make-up of the electronic states", "method": {"name": "r²SCAN, with Löwdin's projections of the states", "program": "our DFT code", "known_error": "In our tests on 61 crystals, our DFT code and VASP agreed within 0.05 eV on a centre and 1 point on a share nine times in ten, but another choice of orbitals often changes a share by 10 to 60% of itself, and typically moves a centre by 0.1 eV, or by 0.3 for an early metal's d and 0.7 for a metal's p."}, "notes": ["Our DFT code projects the states on free atoms' orbitals, made orthogonal by Löwdin's method, and our own script averages over energy, so counts and shares are approximate.", "A shell's centre is the mean energy of the middle 80% of its filled states, over all its element's atoms, and its marks are the means around their 10% and 90% points. Its count includes its share of the bonds, so a formally empty shell has one too.", "Energies are from the Fermi level, and states are counted down to −12 eV, or −17 for Y 4d, In 5s, In 5p, Sn 5s and Sn 5p. A shell may have gaps between its marks, so its centre is a mean and needn't be a level. Weight in a distant band can pull a mark far out, and the centre too.", "Densities of states are of both spins, and are converged to about 5%, except beside narrow peaks and in dips. Those at the Fermi level are averaged over about 0.1 eV, so beside a steep edge they take in its tail.", "The rest of the states lies in shells that aren't named, such as most elements' outer s, or in no orbital, as between the atoms. Most metals' empty p shells aren't projected on, so their neighbours' counts and shares take in part of that weight.", "The d shell of Y is wide enough to take in part of the neighbours' states, so its weight in the filled states and at the Fermi level can be too high.", "These states are calculated without spin–orbit coupling, which would split In 5p and Sn 5p."], "values": {"filled_shells": {"Y 4d": {"electrons_per_atom": 2.1, "centre_eV": -2.18, "lower_mark_eV": -6.5, "upper_mark_eV": -0.4}, "Ni 3d": {"electrons_per_atom": 8.9, "centre_eV": -1.76, "lower_mark_eV": -2.8, "upper_mark_eV": -0.7}, "In 5s": {"electrons_per_atom": 1.1, "centre_eV": -5.88, "lower_mark_eV": -8.7, "upper_mark_eV": -2.4}, "In 5p": {"electrons_per_atom": 2.2, "centre_eV": -2.81, "lower_mark_eV": -7.7, "upper_mark_eV": -0.7}, "Sn 5s": {"electrons_per_atom": 1.3, "centre_eV": -7.9, "lower_mark_eV": -9.4, "upper_mark_eV": -4.3}, "Sn 5p": {"electrons_per_atom": 3.0, "centre_eV": -2.79, "lower_mark_eV": -5.4, "upper_mark_eV": -0.8}}, "states_at_the_fermi_level_per_eV_per_atom": 0.39, "mean_states_per_eV_per_atom_in_ranges_from_the_fermi_level": {"−1.5 to 0 eV": 0.78, "−0.3 to 0 eV": 0.51, "0 to 0.3 eV": 0.33, "0 to 1.5 eV": 0.5}, "shares_at_the_fermi_level_percent": {"Y 4d": 46, "Ni 3d": 22, "Sn 5p": 20, "In 5p": 4, "Sn 5s": 1, "In 5s": 1, "the rest": 5}, "states_at_the_fermi_level_per_eV_per_atom_of_its_element": {"Y 4d": 0.49, "Ni 3d": 0.47, "In 5s": 0.031, "In 5p": 0.19, "Sn 5s": 0.013, "Sn 5p": 0.21}}, "structure": {"cell": {"a": 16.011, "b": 4.538, "c": 7.427, "beta": 109.4}, "sites": [["Y", "4i", 0.3451, 0, 0.0458], ["Y", "4i", 0.4082, 0, 0.6062], ["Ni", "4i", 0.2218, 0, 0.643], ["In", "2a", 0, 0, 0], ["Sn", "4i", 0.0709, 0, 0.675], ["Sn", "4i", 0.2031, 0, 0.2736]], "relaxed_in": "r²SCAN", "starting_structure": "a calculated one from the Open Quantum Materials Database"}, "ground_state": {"method": "r²SCAN", "program": "our DFT code", "energy_above_hull_meV_per_atom": 13, "magnetic_order": "none"}, "notes_on_the_results": {"notes": ["Within 1.5 eV of the Fermi level the density of states, per eV and atom and averaged over about 0.1 eV, is highest (1.16) at the lower end of that range. Within 1.5 eV of the Fermi level it is lowest (0.29) at +0.30 eV."]}, "run_times": {"this_property": ["Our DFT code, r²SCAN single point with density of states (11 atoms, 320 k-points, 2,250-point k-mesh for the density of states): 66 s on 16 vCPUs (AMD EPYC)."]}}